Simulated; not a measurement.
{"material": "Ti₂AlC on InGaP₂(001)", "family": "semiconductors under one contact", "design": {"semiconductor": "InGaP2", "face": "(001)", "contact": "Ti2AlC"}, "name": "Ti₂AlC on InGaP₂(001)", "semiconductor": "InGaP2", "semiconductor_face": "(001)", "contact": "Ti2AlC", "contact_structure": "MAX phase", "contact_space_group": "P6_3/mmc", "spin": "none, so any magnetic order is left out", "terminating_element": null, "segregated_element": null, "method": "Periodic cells of alternating semiconductor and contact, each with two interfaces and its own orientation of the contact, which takes the strain. The learned potential PET-MAD chose each cell's endings and arrangement. Our DFT code then relaxed all but the semiconductor's middle in r²SCAN (PAW, 480 eV). A barrier joins r²SCAN's Fermi level to the bulk's HSE06 band edges through the electrostatic potential in that middle, with spin–orbit coupling in the valence edge. It and the interface energy are means of the cell's two interfaces. The interface energy is against the bulk semiconductor and the strained contact, whose strain energy is the learned potential's, at the chemical potentials given, which are in the middle of any range that is left free, and against the pure element for any added atoms. That with no reservoir has each cell at the potentials that favour it least, of those that the two crystals allow with the difference between the two mixed elements held as given. A relaxation has settled once its forces are under 0.12 eV/Å and the next step promises under 0.03 eV, or once they are under 0.35 eV/Å and two steps have gained under 0.03 eV.", "check_against_measurements": {"summary": "The calculated electron barriers were compared with 84 published values, for cleanly laid metals and a few silicides on 16 semiconductors, and their difference between two semiconductors under one contact was 0.42 eV off (root mean square), or 0.38 eV without two partly finished cases. Diamond, SiC, GaN and ZnO were then set aside, as their barriers had been 0.6 to 1.2 eV off in separate checks of changing the contact, and on the other eleven it was 0.30 eV off, against 0.58 eV for predicting none, with barriers that were 0.16 eV too low on average, and nearly 0.4 eV on ZnS, ZnTe and CdTe. The difference between two contacts on one III–V crystal was worse than predicting none, and so was that between two nitrides or other such compounds on Si or Ge. On Ge, counting a later comparison, six of the seven contacts that were calculated under 0.35 eV measure 0.49 to 0.60. The ordered alloys, InAs, GaSb, AlSb, AlP, BP, BAs, BeTe, CdSe, the polar faces of CdS, compound contacts on any of these but Si and Ge, hole barriers, interface energies and the effect of changing the face are unchecked.", "properties": {"electron barrier": {"bar": "missed, with an error in a change of 0.42 eV, against a bar of 0.40 and 1.50 for predicting no change, once two partly finished cases are counted", "least_change_taken_as_resolved": "0.45 eV"}}, "failed": {"a barrier's change between two contacts on one III–V crystal": "an error in a change of 0.22 eV, against a bar of 0.40 and 0.17 for predicting no change", "a barrier's change between two nitrides or other such compounds on Si or Ge": "an error in a change of 0.36 eV, against a bar of 0.40 and 0.26 for predicting no change"}}, "notes": ["every interface is clean and at 0 K; the search lets the outer 3 to 4 Å of each crystal mix, which for a reactive metal can take up most or all of the contact, as that may be only 11 Å thick", "the search is short and can miss the lowest arrangement, and the barriers have no image lowering or band bending", "the k-mesh is shifted to leave out the zone's centre, so states at a band's very edge aren't sampled; a negative barrier means that the Fermi level lies in the band, and its size is rough", "VASP supplied the band edges' small steps from the k-mesh to the true extrema, and the spin–orbit shift", "the two mixed elements' chemical potentials differ as the energies of formation of InP and GaP do, or as nearly as the contact allows", "InGaP₂ is an ordered crystal, which stands for the alloy with equal parts"], "caution": "Some of these results are doubtful; see the notes after them.", "electron_barrier_eV": 0.5, "hole_barrier_eV": 1.23, "hse06_band_gap_eV": 1.73, "interface_energy_J_per_m2": -0.33, "interface_energy_with_no_reservoir_J_per_m2": 1.13, "values_are": "means over the cells", "cells_without_a_result": 0, "barrier_standard_error_eV": 0.08, "barrier_standard_error_is": "from the 0.14 eV by which such a contact's cells usually scatter", "chemical_potentials_against_the_elements_eV": {"In": -0.35, "Ga": -0.64, "P": -0.35, "Ti": -0.55, "Al": -1.1, "C": -1.1}, "cells": [{"contact_face": "(0001)", "contact_strains_percent": [3.0, -3.8], "area_angstrom2": 96.1, "formula": "C36Al24Ga24In24P56Ti73", "electron_barrier_eV": 0.49, "hole_barrier_eV": 1.24, "interface_energy_J_per_m2": -0.32, "rough_electron_barriers_at_the_semiconductors_upper_and_lower_faces_from_the_field_in_its_middle_eV": [0.33, 0.65], "k_mesh": [4, 4, 1], "largest_force_eV_per_angstrom": 0.047, "relaxation_settled": true, "thickest_mixed_layer_angstrom": 0.8, "contact_atoms": 133, "contact_atoms_over_3.6_angstrom_from_the_semiconductors": 86, "structure_from_the_learned_potential": {"lattice_angstrom": [[4.002, 8.004, 0.0], [-8.004, 8.004, 0.0], [0.254, -1.682, 42.728]], "species": ["Ti", "Ti", "Ti", "Ti", "Ti", "Ti", "Ti", "Ti", "Ti", "Ti", "Ti", "Ti", "C", "C", "C", "C", "C", "C", "C", "C", "C", "C", "C", "C", "Ti", "Ti", "Ti", "Ti", "Ti", "Ti", "Ti", "Ti", "Ti", "Ti", "Ti", "Ti", "P", "P", "P", "P", "P", "P", "P", "P", "In", "In", "In", "In", "In", "In", "P", "P", "P", "P", "P", "P", "Ga", "Ga", "Ga", "Ga", "Ga", "Ga", "P", "P", "P", "P", "P", "P", "In", "In", "In", "In", "In", "In", "P", "P", "P", "P", "P", "P", "Ga", "Ga", "Ga", "Ga", "Ga", "Ga", "P", "P", "P", "P", "P", "P", "In", "In", "In", "In", "In", "In", "P", "P", "P", "P", "P", "P", "Ga", "Ga", "Ga", "Ga", "Ga", "Ga", "P", "P", "P", "P", "P", "P", "In", "In", "In", "In", "In", "In", "P", "P", "P", "P", "P", "P", "Ga", "Ga", "Ga", "Ga", "Ga", "Ti", "Ga", "P", "P", "P", "P", "P", "P", "Ti", "Ti", "Ti", "Ti", "Ti", "Ti", "Ti", "Ti", "Ti", "Ti", "Ti", "Ti", "C", "C", "C", "C", "C", "C", "C", "C", "C", "C", "C", "C", "Ti", "Ti", "Ti", "Ti", "Ti", "Ti", "Ti", "Ti", "Ti", "Ti", "Ti", "Ti", "Al", "Al", "Al", "Al", "Al", "Al", "Al", "Al", "Al", "Al", "Al", "Al", "Ti", "Ti", "Ti", "Ti", "Ti", "Ti", "Ti", "Ti", "Ti", "Ti", "Ti", "Ti", "C", "C", "C", "C", "C", "C", "C", "C", "C", "C", "C", "C", "Ti", "Ti", "Ti", "Ti", "Ti", "Ti", "Ti", "Ti", "Ti", "Ti", "Ti", "Ti", "Al", "Al", "Al", "Al", "Al", "Al", "Al", "Al", "Al", "Al", "Al", "Al"], "cartesian_positions_angstrom": [[-5.17, 10.609, -15.737], [-0.18, 2.564, -15.727], [-1.848, 5.289, -15.719], [1.166, 5.317, -15.718], [-3.497, 7.928, -15.702], [-6.513, 7.908, -15.685], [-4.839, 5.272, -15.684], [-2.151, 10.614, -15.674], [-3.831, 13.307, -15.676], [0.842, 10.58, -15.652], [-0.493, 7.95, -15.65], [2.508, 7.93, -15.627], [-0.297, 4.393, -14.665], [-5.306, 12.413, -14.606], [-3.288, 4.374, -14.584], [-6.617, 9.698, -14.578], [-3.622, 9.739, -14.563], [-2.305, 12.389, -14.554], [-4.949, 7.015, -14.523], [-1.967, 7.043, -14.52], [-0.62, 9.722, -14.468], [-1.601, 1.685, -14.469], [1.04, 7.038, -14.456], [-3.945, 15.025, -14.442], [1.227, 3.497, -13.535], [-5.049, 8.795, -13.472], [-1.681, 3.503, -13.431], [-3.813, 11.526, -13.401], [-2.114, 8.802, -13.369], [-0.734, 11.534, -13.346], [-3.386, 6.121, -13.344], [-0.441, 6.128, -13.352], [-0.005, 0.772, -13.333], [-2.374, 14.12, -13.314], [2.565, 6.135, -13.314], [0.927, 8.771, -13.281], [-0.052, 4.178, -11.521], [-0.719, 7.938, -11.511], [-3.769, 7.923, -11.496], [-3.108, 4.03, -11.497], [-2.403, 11.984, -11.452], [2.576, 8.032, -11.445], [-6.141, 8.019, -11.376], [-5.723, 12.018, -11.366], [-1.979, 6.014, -10.111], [-2.033, 9.836, -10.02], [-2.03, 2.138, -10.0], [2.062, 6.108, -9.805], [-2.014, 13.91, -9.797], [-5.998, 10.027, -9.714], [-0.028, 9.995, -8.401], [-0.029, 6.022, -8.376], [-3.937, 5.999, -8.367], [-0.08, 2.058, -8.323], [-3.936, 9.969, -8.292], [-3.983, 14.016, -8.24], [-3.99, 3.992, -7.069], [-4.001, 7.967, -7.012], [-3.976, 11.987, -6.985], [-0.019, 0.041, -6.996], [0.0, 4.053, -7.022], [-0.015, 8.016, -7.058], [-1.966, 12.003, -5.717], [-6.008, 8.01, -5.716], [-5.999, 12.002, -5.718], [1.975, 8.008, -5.721], [-2.002, 4.004, -5.727], [-1.997, 7.998, -5.718], [-2.001, 10.005, -4.164], [-6.003, 6.003, -4.164], [-6.003, 10.005, -4.164], [2.001, 6.003, -4.164], [-2.001, 2.001, -4.164], [-2.001, 6.003, -4.164], [0.0, 10.005, -2.616], [-4.002, 6.003, -2.616], [-4.002, 10.005, -2.616], [-4.002, 14.007, -2.616], [0.0, 2.001, -2.616], [0.0, 6.003, -2.616], [-4.002, 4.002, -1.308], [-4.002, 8.004, -1.308], [-4.002, 12.006, -1.308], [0.0, 0.0, -1.308], [0.0, 4.002, -1.308], [0.0, 8.004, -1.308], [-2.001, 12.006, 0.0], [-6.003, 8.004, 0.0], [-6.003, 12.006, 0.0], [2.001, 8.004, 0.0], [-2.001, 4.002, 0.0], [-2.001, 8.004, 0.0], [-2.001, 10.005, 1.549], [-6.003, 6.003, 1.549], [-6.003, 10.005, 1.549], [2.001, 6.003, 1.549], [-2.001, 2.001, 1.549], [-2.001, 6.003, 1.549], [0.0, 10.005, 3.098], [-4.002, 6.003, 3.098], [-4.002, 10.005, 3.098], [-4.002, 14.007, 3.098], [0.0, 2.001, 3.098], [0.0, 6.003, 3.098], [-4.002, 4.002, 4.406], [-4.002, 8.004, 4.406], [-4.002, 12.006, 4.406], [0.0, 0.0, 4.406], [0.0, 4.002, 4.406], [0.0, 8.004, 4.406], [-2.013, 11.969, 5.701], [-6.009, 8.084, 5.678], [-6.004, 12.026, 5.72], [2.001, 7.99, 5.781], [-1.982, 3.988, 5.739], [-1.998, 7.931, 5.733], [-6.018, 6.049, 7.088], [-1.992, 9.948, 7.218], [-6.065, 10.05, 7.264], [-1.976, 2.017, 7.317], [1.915, 5.965, 7.323], [-1.908, 5.947, 7.33], [-4.063, 5.988, 8.626], [-3.96, 14.073, 8.662], [-0.032, 9.942, 8.823], [-4.032, 9.962, 8.888], [0.009, 5.824, 9.012], [0.045, 2.187, 9.042], [-0.223, 12.026, 9.901], [-3.764, 12.116, 9.933], [3.968, 7.998, 10.015], [0.06, 7.914, 10.1], [-3.903, 7.806, 10.1], [-5.963, 10.182, 10.652], [-0.162, 4.151, 10.94], [-6.014, 7.842, 11.353], [-1.923, 7.713, 11.401], [-2.012, 12.373, 11.412], [-5.496, 12.484, 11.42], [2.076, 7.9, 11.418], [-2.681, 4.372, 11.514], [-3.637, 11.603, 13.223], [0.096, 0.891, 13.241], [-6.217, 6.23, 13.243], [2.719, 6.217, 13.248], [-3.165, 6.251, 13.256], [-0.264, 6.3, 13.281], [-0.538, 11.622, 13.288], [1.365, 3.557, 13.299], [-4.94, 8.935, 13.337], [-1.535, 3.604, 13.385], [1.129, 8.948, 13.389], [-1.901, 8.96, 13.419], [-3.703, 13.355, 14.391], [-4.676, 5.372, 14.41], [1.285, 5.37, 14.426], [-1.677, 5.39, 14.459], [-2.039, 10.749, 14.462], [-3.358, 8.04, 14.463], [-5.053, 10.7, 14.464], [-6.374, 8.026, 14.465], [-0.352, 8.041, 14.473], [2.645, 8.031, 14.491], [-0.022, 2.65, 14.495], [0.99, 10.716, 14.507], [-3.823, 15.118, 15.575], [-2.158, 12.492, 15.585], [-5.162, 12.476, 15.587], [-4.814, 7.129, 15.59], [1.183, 7.124, 15.614], [-3.494, 9.831, 15.613], [-6.49, 9.792, 15.62], [-3.146, 4.496, 15.623], [-0.14, 4.48, 15.625], [-1.814, 7.142, 15.632], [-0.484, 9.834, 15.64], [-1.47, 1.793, 15.647], [-1.956, 8.922, 17.898], [-0.276, 6.238, 17.897], [1.39, 3.578, 17.891], [-4.945, 8.906, 17.891], [-3.29, 6.252, 17.892], [-1.614, 3.584, 17.902], [0.065, 0.883, 17.896], [-2.282, 14.249, 17.882], [-0.623, 11.603, 17.889], [1.053, 8.903, 17.9], [2.73, 6.232, 17.885], [-3.621, 11.597, 17.88], [-1.818, 7.14, 20.176], [-0.15, 4.469, 20.178], [-6.486, 9.805, 20.178], [-4.82, 7.139, 20.178], [-3.152, 4.472, 20.177], [-1.483, 1.801, 20.176], [-3.817, 15.14, 20.178], [-2.152, 12.476, 20.175], [-0.484, 9.809, 20.174], [1.185, 7.137, 20.175], [-5.154, 12.474, 20.175], [-3.486, 9.808, 20.176], [-3.363, 8.033, 21.326], [-1.695, 5.366, 21.326], [-0.028, 2.696, 21.328], [-6.364, 8.032, 21.328], [-4.697, 5.365, 21.325], [0.972, 10.701, 21.324], [2.64, 8.031, 21.324], [-3.697, 13.368, 21.323], [-2.03, 10.701, 21.323], [-0.362, 8.033, 21.322], [1.306, 5.364, 21.324], [-5.032, 10.7, 21.326], [-1.905, 8.928, 22.478], [-0.238, 6.263, 22.477], [1.428, 3.594, 22.48], [-4.907, 8.927, 22.482], [-3.24, 6.261, 22.48], [-1.575, 3.592, 22.48], [0.092, 0.921, 22.481], [-6.244, 6.258, 22.479], [-0.575, 11.595, 22.477], [1.094, 8.926, 22.476], [2.761, 6.26, 22.476], [-3.575, 11.597, 22.477], [-1.766, 7.155, 24.772], [-0.123, 4.524, 24.759], [-6.456, 9.833, 24.746], [-4.783, 7.141, 24.759], [-3.128, 4.498, 24.756], [-1.465, 1.813, 24.757], [-3.788, 15.135, 24.768], [-2.118, 12.496, 24.761], [-0.439, 9.817, 24.768], [1.23, 7.15, 24.785], [-5.113, 12.523, 24.764], [-3.436, 9.836, 24.76]]}, "structure_relaxed_in_r2scan": {"lattice_angstrom": [[4.002, 8.004, 0.0], [-8.004, 8.004, 0.0], [0.199, -1.643, 42.67]], "species": ["Ti", "Ti", "Ti", "Ti", "Ti", "Ti", "Ti", "Ti", "Ti", "Ti", "Ti", "Ti", "C", "C", "C", "C", "C", "C", "C", "C", "C", "C", "C", "C", "Ti", "Ti", "Ti", "Ti", "Ti", "Ti", "Ti", "Ti", "Ti", "Ti", "Ti", "Ti", "P", "P", "P", "P", "P", "P", "P", "P", "In", "In", "In", "In", "In", "In", "P", "P", "P", "P", "P", "P", "Ga", "Ga", "Ga", "Ga", "Ga", "Ga", "P", "P", "P", "P", "P", "P", "In", "In", "In", "In", "In", "In", "P", "P", "P", "P", "P", "P", "Ga", "Ga", "Ga", "Ga", "Ga", "Ga", "P", "P", "P", "P", "P", "P", "In", "In", "In", "In", "In", "In", "P", "P", "P", "P", "P", "P", "Ga", "Ga", "Ga", "Ga", "Ga", "Ga", "P", "P", "P", "P", "P", "P", "In", "In", "In", "In", "In", "In", "P", "P", "P", "P", "P", "P", "Ga", "Ga", "Ga", "Ga", "Ga", "Ti", "Ga", "P", "P", "P", "P", "P", "P", "Ti", "Ti", "Ti", "Ti", "Ti", "Ti", "Ti", "Ti", "Ti", "Ti", "Ti", "Ti", "C", "C", "C", "C", "C", "C", "C", "C", "C", "C", "C", "C", "Ti", "Ti", "Ti", "Ti", "Ti", "Ti", "Ti", "Ti", "Ti", "Ti", "Ti", "Ti", "Al", "Al", "Al", "Al", "Al", "Al", "Al", "Al", "Al", "Al", "Al", "Al", "Ti", "Ti", "Ti", "Ti", "Ti", "Ti", "Ti", "Ti", "Ti", "Ti", "Ti", "Ti", "C", "C", "C", "C", "C", "C", "C", "C", "C", "C", "C", "C", "Ti", "Ti", "Ti", "Ti", "Ti", "Ti", "Ti", "Ti", "Ti", "Ti", "Ti", "Ti", "Al", "Al", "Al", "Al", "Al", "Al", "Al", "Al", "Al", "Al", "Al", "Al"], "cartesian_positions_angstrom": [[-5.134, 10.596, -15.714], [-0.152, 2.542, -15.69], [-1.804, 5.277, -15.666], [1.208, 5.292, -15.689], [-3.475, 7.919, -15.676], [-6.493, 7.881, -15.649], [-4.79, 5.25, -15.637], [-2.124, 10.602, -15.638], [-3.794, 13.28, -15.631], [0.873, 10.563, -15.605], [-0.464, 7.943, -15.623], [2.534, 7.91, -15.589], [-0.248, 4.364, -14.628], [-5.271, 12.386, -14.572], [-3.226, 4.351, -14.528], [-6.59, 9.665, -14.556], [-3.594, 9.719, -14.526], [-2.257, 12.366, -14.512], [-4.92, 7.008, -14.488], [-1.943, 7.049, -14.494], [-0.592, 9.713, -14.425], [-1.574, 1.672, -14.435], [1.074, 7.027, -14.425], [-3.918, 15.002, -14.383], [1.287, 3.448, -13.503], [-5.035, 8.799, -13.443], [-1.621, 3.485, -13.377], [-3.768, 11.493, -13.364], [-2.086, 8.801, -13.346], [-0.679, 11.518, -13.311], [-3.346, 6.122, -13.313], [-0.395, 6.131, -13.349], [0.011, 0.756, -13.304], [-2.332, 14.092, -13.287], [2.566, 6.089, -13.256], [0.955, 8.772, -13.258], [0.317, 4.484, -11.571], [-0.724, 7.946, -11.484], [-3.821, 7.91, -11.48], [-3.0, 4.019, -11.448], [-2.321, 11.936, -11.439], [2.577, 8.028, -11.428], [-6.171, 8.029, -11.355], [-5.434, 11.938, -11.382], [-2.018, 6.042, -10.07], [-2.027, 9.792, -10.023], [-2.056, 2.082, -9.989], [2.032, 6.083, -9.851], [-2.029, 13.903, -9.828], [-5.976, 10.02, -9.714], [-0.036, 9.983, -8.375], [-0.038, 6.02, -8.365], [-3.971, 5.997, -8.351], [-0.073, 2.078, -8.349], [-3.926, 9.951, -8.281], [-4.004, 14.005, -8.259], [-3.991, 3.987, -7.063], [-4.019, 7.957, -6.998], [-3.98, 11.984, -6.992], [-0.029, 0.037, -7.023], [-0.002, 4.056, -7.018], [-0.029, 8.003, -7.044], [-1.973, 12.004, -5.712], [-6.029, 8.012, -5.713], [-6.001, 12.003, -5.713], [1.974, 8.009, -5.72], [-2.005, 4.005, -5.717], [-2.011, 7.998, -5.704], [-2.001, 10.005, -4.164], [-6.003, 6.003, -4.164], [-6.003, 10.005, -4.164], [2.001, 6.003, -4.164], [-2.001, 2.001, -4.164], [-2.001, 6.003, -4.164], [0.0, 10.005, -2.616], [-4.002, 6.003, -2.616], [-4.002, 10.005, -2.616], [-4.002, 14.007, -2.616], [0.0, 2.001, -2.616], [0.0, 6.003, -2.616], [-4.002, 4.002, -1.308], [-4.002, 8.004, -1.308], [-4.002, 12.006, -1.308], [0.0, 0.0, -1.308], [0.0, 4.002, -1.308], [0.0, 8.004, -1.308], [-2.001, 12.006, 0.0], [-6.003, 8.004, 0.0], [-6.003, 12.006, 0.0], [2.001, 8.004, 0.0], [-2.001, 4.002, 0.0], [-2.001, 8.004, 0.0], [-2.001, 10.005, 1.549], [-6.003, 6.003, 1.549], [-6.003, 10.005, 1.549], [2.001, 6.003, 1.549], [-2.001, 2.001, 1.549], [-2.001, 6.003, 1.549], [0.0, 10.005, 3.098], [-4.002, 6.003, 3.098], [-4.002, 10.005, 3.098], [-4.002, 14.007, 3.098], [0.0, 2.001, 3.098], [0.0, 6.003, 3.098], [-4.002, 4.002, 4.406], [-4.002, 8.004, 4.406], [-4.002, 12.006, 4.406], [0.0, 0.0, 4.406], [0.0, 4.002, 4.406], [0.0, 8.004, 4.406], [-2.007, 11.981, 5.7], [-6.006, 8.067, 5.658], [-5.998, 12.019, 5.707], [2.001, 7.993, 5.768], [-1.983, 4.008, 5.742], [-1.996, 7.935, 5.726], [-6.005, 6.058, 7.114], [-1.987, 9.951, 7.22], [-6.033, 10.026, 7.252], [-1.956, 2.019, 7.317], [1.926, 5.958, 7.322], [-1.908, 5.966, 7.37], [-4.064, 6.057, 8.677], [-3.953, 14.05, 8.671], [-0.024, 9.971, 8.807], [-4.01, 9.94, 8.855], [0.037, 5.867, 9.032], [0.074, 2.164, 8.958], [-0.278, 12.051, 9.888], [-3.805, 12.059, 9.933], [4.002, 8.011, 9.994], [0.1, 7.973, 10.13], [-3.892, 7.883, 10.209], [-6.038, 10.164, 10.73], [-0.15, 4.283, 11.028], [-6.041, 7.806, 11.39], [-1.858, 7.648, 11.416], [-2.056, 12.278, 11.424], [-5.478, 12.518, 11.454], [2.139, 7.987, 11.422], [-2.764, 4.344, 11.53], [-3.666, 11.615, 13.242], [0.088, 0.894, 13.233], [-6.244, 6.228, 13.262], [2.696, 6.248, 13.256], [-3.193, 6.27, 13.259], [-0.285, 6.322, 13.292], [-0.555, 11.641, 13.305], [1.35, 3.569, 13.296], [-4.983, 8.964, 13.331], [-1.55, 3.614, 13.359], [1.097, 8.971, 13.368], [-1.965, 9.014, 13.367], [-3.732, 13.364, 14.392], [-4.697, 5.387, 14.408], [1.267, 5.386, 14.43], [-1.7, 5.404, 14.445], [-2.065, 10.776, 14.465], [-3.387, 8.066, 14.433], [-5.082, 10.715, 14.472], [-6.391, 8.038, 14.468], [-0.394, 8.074, 14.442], [2.617, 8.052, 14.475], [-0.046, 2.662, 14.474], [0.972, 10.734, 14.498], [-3.85, 15.139, 15.568], [-2.176, 12.507, 15.584], [-5.19, 12.488, 15.59], [-4.831, 7.148, 15.586], [1.158, 7.15, 15.6], [-3.517, 9.846, 15.608], [-6.519, 9.804, 15.622], [-3.156, 4.512, 15.619], [-0.16, 4.496, 15.62], [-1.844, 7.173, 15.605], [-0.51, 9.851, 15.621], [-1.493, 1.809, 15.633], [-2.016, 8.915, 17.879], [-0.356, 6.241, 17.875], [1.33, 3.559, 17.881], [-5.004, 8.9, 17.882], [-3.351, 6.256, 17.877], [-1.681, 3.571, 17.886], [-0.0, 0.88, 17.886], [-2.345, 14.253, 17.871], [-0.684, 11.598, 17.878], [0.984, 8.906, 17.884], [2.653, 6.23, 17.87], [-3.677, 11.587, 17.872], [-1.839, 7.16, 20.161], [-0.171, 4.488, 20.161], [-6.508, 9.824, 20.163], [-4.841, 7.158, 20.164], [-3.174, 4.493, 20.16], [-1.503, 1.822, 20.161], [-3.84, 15.159, 20.164], [-2.174, 12.496, 20.162], [-0.505, 9.828, 20.159], [1.163, 7.158, 20.161], [-5.174, 12.492, 20.162], [-3.507, 9.827, 20.162], [-3.387, 8.053, 21.314], [-1.719, 5.386, 21.31], [-0.051, 2.716, 21.315], [-6.389, 8.052, 21.315], [-4.721, 5.385, 21.314], [0.95, 10.722, 21.31], [2.615, 8.052, 21.311], [-3.723, 13.388, 21.314], [-2.053, 10.722, 21.311], [-0.385, 8.054, 21.31], [1.281, 5.384, 21.31], [-5.056, 10.72, 21.314], [-1.931, 8.948, 22.46], [-0.266, 6.282, 22.461], [1.401, 3.613, 22.465], [-4.934, 8.946, 22.465], [-3.266, 6.279, 22.464], [-1.602, 3.614, 22.461], [0.065, 0.941, 22.465], [-6.271, 6.276, 22.465], [-0.599, 11.613, 22.461], [1.068, 8.947, 22.459], [2.732, 6.278, 22.461], [-3.601, 11.615, 22.462], [-1.756, 7.2, 24.752], [-0.099, 4.563, 24.739], [-6.442, 9.859, 24.726], [-4.776, 7.182, 24.738], [-3.103, 4.53, 24.735], [-1.446, 1.854, 24.738], [-3.767, 15.174, 24.748], [-2.079, 12.519, 24.748], [-0.413, 9.852, 24.753], [1.262, 7.192, 24.769], [-5.074, 12.554, 24.754], [-3.414, 9.865, 24.745]]}}, {"contact_face": "(0001)", "contact_strains_percent": [7.0, 2.9], "area_angstrom2": 80.1, "formula": "C36Al27Ga20In20P46Ti73", "electron_barrier_eV": 0.43, "hole_barrier_eV": 1.3, "interface_energy_J_per_m2": -0.39, "rough_electron_barriers_at_the_semiconductors_upper_and_lower_faces_from_the_field_in_its_middle_eV": [0.35, 0.51], "k_mesh": [6, 2, 1], "largest_force_eV_per_angstrom": 0.089, "relaxation_settled": true, "thickest_mixed_layer_angstrom": 0.7, "contact_atoms": 136, "contact_atoms_over_3.6_angstrom_from_the_semiconductors": 99, "structure_from_the_learned_potential": {"lattice_angstrom": [[4.002, 4.002, 0.0], [-12.006, 8.004, 0.0], [-5.74, 1.699, 48.893]], "species": ["Ti", "Ti", "Ti", "Ti", "Ti", "Ti", "Ti", "Ti", "Ti", "C", "C", "C", "C", "C", "C", "C", "C", "C", "Ti", "Ti", "Ti", "Ti", "Ti", "Ti", "Ti", "Ti", "Ti", "P", "P", "P", "P", "P", "P", "In", "In", "In", "In", "In", "P", "P", "P", "P", "P", "Ga", "Ga", "Ga", "Ga", "Ga", "P", "P", "P", "P", "P", "In", "In", "In", "In", "In", "P", "P", "P", "P", "P", "Ga", "Ga", "Ga", "Ga", "Ga", "P", "P", "P", "P", "P", "In", "In", "In", "In", "In", "P", "P", "P", "P", "P", "Ga", "Ga", "Ga", "Ga", "Ga", "P", "P", "P", "P", "P", "In", "In", "In", "In", "In", "P", "P", "P", "P", "P", "Ga", "Ga", "Ga", "Ga", "Ga", "Ti", "P", "P", "P", "P", "P", "Ti", "Ti", "Ti", "Ti", "Ti", "Ti", "Ti", "Ti", "Ti", "C", "C", "C", "C", "C", "C", "C", "C", "C", "Ti", "Ti", "Ti", "Ti", "Ti", "Ti", "Ti", "Ti", "Ti", "Al", "Al", "Al", "Al", "Al", "Al", "Al", "Al", "Al", "Ti", "Ti", "Ti", "Ti", "Ti", "Ti", "Ti", "Ti", "Ti", "C", "C", "C", "C", "C", "C", "C", "C", "C", "Ti", "Ti", "Ti", "Ti", "Ti", "Ti", "Ti", "Ti", "Ti", "Al", "Al", "Al", "Al", "Al", "Al", "Al", "Al", "Al", "Ti", "Ti", "Ti", "Ti", "Ti", "Ti", "Ti", "Ti", "Ti", "C", "C", "C", "C", "C", "C", "C", "C", "C", "Ti", "Ti", "Ti", "Ti", "Ti", "Ti", "Ti", "Ti", "Ti", "Al", "Al", "Al", "Al", "Al", "Al", "Al", "Al", "Al"], "cartesian_positions_angstrom": [[-7.145, 8.631, -15.609], [2.646, 2.81, -15.59], [-0.49, 1.937, -15.583], [-10.259, 7.716, -15.578], [-4.91, 6.369, -15.569], [-8.041, 5.511, -15.567], [0.384, 5.073, -15.563], [-2.701, 4.166, -15.552], [-1.795, 7.277, -15.55], [2.179, 4.597, -14.536], [-5.386, 8.189, -14.52], [-6.239, 5.063, -14.46], [1.303, 1.496, -14.467], [-8.484, 7.262, -14.462], [-0.929, 3.725, -14.445], [-7.588, 10.392, -14.436], [-3.144, 5.95, -14.406], [-4.021, 2.818, -14.386], [0.883, 3.293, -13.431], [-6.655, 6.888, -13.391], [-3.597, 7.757, -13.373], [-8.896, 8.963, -13.358], [-2.216, 2.368, -13.333], [-0.038, 0.159, -13.341], [-1.433, 5.487, -13.301], [-4.45, 4.543, -13.284], [-5.888, 9.912, -13.278], [-7.324, 8.371, -11.532], [-10.371, 8.051, -11.531], [2.136, 4.095, -11.503], [-2.485, 4.064, -11.493], [-1.97, 7.813, -11.482], [-5.151, 7.815, -11.458], [2.001, 2.065, -9.92], [-2.032, 2.057, -9.9], [-5.885, 5.848, -9.884], [-6.032, 10.12, -9.897], [-1.992, 5.937, -9.803], [-7.975, 6.021, -8.414], [-0.012, 2.049, -8.372], [0.019, 5.978, -8.308], [-8.024, 10.037, -8.328], [-3.973, 5.966, -8.254], [-7.998, 8.016, -7.048], [-3.994, 3.972, -6.975], [-4.008, 8.03, -7.04], [-0.01, 0.034, -7.038], [0.016, 3.994, -7.004], [-10.003, 8.005, -5.742], [-2.013, 8.004, -5.72], [-6.003, 8.01, -5.735], [2.011, 4.004, -5.713], [-1.983, 3.993, -5.705], [-6.003, 10.005, -4.164], [-2.001, 6.003, -4.164], [-6.003, 6.003, -4.164], [2.001, 2.001, -4.164], [-2.001, 2.001, -4.164], [-8.004, 6.003, -2.616], [0.0, 6.003, -2.616], [-4.002, 6.003, -2.616], [-8.004, 10.005, -2.616], [0.0, 2.001, -2.616], [-8.004, 8.004, -1.308], [-4.002, 4.002, -1.308], [-4.002, 8.004, -1.308], [0.0, 0.0, -1.308], [0.0, 4.002, -1.308], [-10.005, 8.004, 0.0], [-2.001, 8.004, 0.0], [-6.003, 8.004, 0.0], [2.001, 4.002, 0.0], [-2.001, 4.002, 0.0], [-6.003, 10.005, 1.549], [-2.001, 6.003, 1.549], [-6.003, 6.003, 1.549], [2.001, 2.001, 1.549], [-2.001, 2.001, 1.549], [-8.004, 6.003, 3.098], [0.0, 6.003, 3.098], [-4.002, 6.003, 3.098], [-8.004, 10.005, 3.098], [0.0, 2.001, 3.098], [-8.004, 8.004, 4.406], [-4.002, 4.002, 4.406], [-4.002, 8.004, 4.406], [0.0, 0.0, 4.406], [0.0, 4.002, 4.406], [-9.992, 7.974, 5.721], [-2.012, 7.969, 5.758], [-5.981, 8.01, 5.733], [1.994, 3.996, 5.694], [-2.018, 4.042, 5.731], [-5.995, 6.001, 7.228], [-2.029, 2.006, 7.195], [1.963, 1.993, 7.211], [-5.99, 9.996, 7.289], [-1.983, 5.995, 7.35], [-8.039, 9.99, 8.741], [-0.049, 1.981, 8.736], [0.061, 5.954, 8.851], [-7.933, 6.061, 8.932], [-4.076, 5.982, 8.948], [3.927, 3.992, 9.987], [0.087, 3.906, 10.097], [-8.238, 8.154, 10.208], [-3.801, 3.89, 10.213], [-4.008, 8.039, 10.245], [-6.015, 6.069, 10.696], [2.079, 3.537, 11.408], [-6.13, 8.441, 11.403], [-10.259, 7.946, 11.42], [-1.917, 7.69, 11.442], [-1.816, 4.116, 11.461], [-3.977, 8.092, 13.206], [-9.402, 9.456, 13.2], [-0.433, 0.478, 13.232], [-6.193, 10.264, 13.244], [-1.76, 5.919, 13.272], [0.45, 3.71, 13.288], [-4.927, 4.99, 13.318], [-7.061, 7.195, 13.318], [-2.626, 2.792, 13.364], [0.894, 1.887, 14.32], [-7.983, 10.755, 14.318], [-3.534, 6.331, 14.354], [-8.884, 7.648, 14.353], [1.806, 4.987, 14.394], [-6.659, 5.419, 14.403], [-4.418, 3.222, 14.41], [-5.748, 8.518, 14.438], [-1.32, 4.103, 14.473], [-10.655, 8.101, 15.462], [-7.568, 8.985, 15.468], [-8.438, 5.865, 15.483], [2.25, 3.202, 15.482], [-0.849, 2.297, 15.497], [-5.298, 6.768, 15.511], [-2.218, 7.659, 15.513], [0.015, 5.432, 15.521], [-3.099, 4.567, 15.524], [-0.422, 0.511, 17.714], [-9.341, 9.419, 17.706], [-2.653, 2.751, 17.737], [0.475, 3.624, 17.727], [-4.89, 4.973, 17.738], [-1.777, 5.881, 17.737], [-7.118, 7.2, 17.725], [-3.989, 8.09, 17.728], [-6.235, 10.326, 17.711], [2.239, 3.198, 19.948], [-10.659, 8.092, 19.948], [0.014, 5.423, 19.949], [-0.873, 2.309, 19.949], [-2.211, 7.649, 19.955], [-3.1, 4.535, 19.952], [-8.438, 5.869, 19.948], [-5.325, 6.758, 19.95], [-7.548, 8.982, 19.946], [1.791, 4.976, 21.065], [0.901, 1.864, 21.066], [-4.435, 3.198, 21.069], [-1.322, 4.087, 21.066], [-6.661, 5.424, 21.068], [-3.548, 6.312, 21.07], [-8.883, 7.646, 21.065], [-5.772, 8.535, 21.064], [-7.993, 10.757, 21.065], [-0.435, 0.526, 22.181], [-9.329, 9.42, 22.181], [-2.658, 2.75, 22.182], [0.455, 3.639, 22.181], [-4.884, 4.974, 22.184], [-1.77, 5.862, 22.183], [-7.108, 7.198, 22.181], [-3.996, 8.088, 22.182], [-6.218, 10.31, 22.18], [2.242, 3.206, 24.412], [-10.654, 8.098, 24.412], [0.018, 5.428, 24.412], [-0.87, 2.316, 24.412], [-2.208, 7.653, 24.412], [-3.096, 4.54, 24.412], [-8.432, 5.875, 24.412], [-5.32, 6.765, 24.412], [-7.542, 8.988, 24.412], [-0.434, 0.53, 26.639], [-9.329, 9.423, 26.639], [-2.659, 2.753, 26.637], [0.454, 3.641, 26.638], [-4.884, 4.977, 26.638], [-1.772, 5.866, 26.637], [-7.106, 7.2, 26.638], [-3.994, 8.089, 26.638], [-6.216, 10.313, 26.638], [1.791, 4.978, 27.752], [0.901, 1.864, 27.757], [-4.437, 3.2, 27.752], [-1.324, 4.088, 27.752], [-6.66, 5.423, 27.755], [-3.548, 6.312, 27.756], [-8.882, 7.647, 27.754], [-5.77, 8.536, 27.753], [-7.992, 10.759, 27.755], [2.237, 3.201, 28.869], [-10.656, 8.092, 28.873], [0.012, 5.425, 28.864], [-0.877, 2.312, 28.872], [-2.213, 7.648, 28.87], [-3.102, 4.535, 28.869], [-8.437, 5.871, 28.869], [-5.326, 6.761, 28.871], [-7.545, 8.982, 28.869], [-0.442, 0.513, 31.093], [-9.312, 9.412, 31.103], [-2.68, 2.733, 31.09], [0.451, 3.656, 31.095], [-4.9, 4.973, 31.093], [-1.762, 5.852, 31.094], [-7.128, 7.202, 31.109], [-4.016, 8.101, 31.102], [-6.214, 10.289, 31.111]]}, "structure_relaxed_in_r2scan": {"lattice_angstrom": [[4.002, 4.002, 0.0], [-12.006, 8.004, 0.0], [-5.722, 1.717, 48.894]], "species": ["Ti", "Ti", "Ti", "Ti", "Ti", "Ti", "Ti", "Ti", "Ti", "C", "C", "C", "C", "C", "C", "C", "C", "C", "Ti", "Ti", "Ti", "Ti", "Ti", "Ti", "Ti", "Ti", "Ti", "P", "P", "P", "P", "P", "P", "In", "In", "In", "In", "In", "P", "P", "P", "P", "P", "Ga", "Ga", "Ga", "Ga", "Ga", "P", "P", "P", "P", "P", "In", "In", "In", "In", "In", "P", "P", "P", "P", "P", "Ga", "Ga", "Ga", "Ga", "Ga", "P", "P", "P", "P", "P", "In", "In", "In", "In", "In", "P", "P", "P", "P", "P", "Ga", "Ga", "Ga", "Ga", "Ga", "P", "P", "P", "P", "P", "In", "In", "In", "In", "In", "P", "P", "P", "P", "P", "Ga", "Ga", "Ga", "Ga", "Ga", "Ti", "P", "P", "P", "P", "P", "Ti", "Ti", "Ti", "Ti", "Ti", "Ti", "Ti", "Ti", "Ti", "C", "C", "C", "C", "C", "C", "C", "C", "C", "Ti", "Ti", "Ti", "Ti", "Ti", "Ti", "Ti", "Ti", "Ti", "Al", "Al", "Al", "Al", "Al", "Al", "Al", "Al", "Al", "Ti", "Ti", "Ti", "Ti", "Ti", "Ti", "Ti", "Ti", "Ti", "C", "C", "C", "C", "C", "C", "C", "C", "C", "Ti", "Ti", "Ti", "Ti", "Ti", "Ti", "Ti", "Ti", "Ti", "Al", "Al", "Al", "Al", "Al", "Al", "Al", "Al", "Al", "Ti", "Ti", "Ti", "Ti", "Ti", "Ti", "Ti", "Ti", "Ti", "C", "C", "C", "C", "C", "C", "C", "C", "C", "Ti", "Ti", "Ti", "Ti", "Ti", "Ti", "Ti", "Ti", "Ti", "Al", "Al", "Al", "Al", "Al", "Al", "Al", "Al", "Al"], "cartesian_positions_angstrom": [[-7.155, 8.62, -15.592], [2.635, 2.803, -15.582], [-0.504, 1.929, -15.576], [-10.264, 7.701, -15.565], [-4.906, 6.366, -15.549], [-8.044, 5.502, -15.55], [0.381, 5.063, -15.561], [-2.71, 4.162, -15.548], [-1.78, 7.281, -15.536], [2.159, 4.579, -14.522], [-5.392, 8.181, -14.506], [-6.241, 5.063, -14.443], [1.294, 1.483, -14.462], [-8.494, 7.253, -14.445], [-0.941, 3.718, -14.449], [-7.603, 10.389, -14.433], [-3.134, 5.944, -14.401], [-4.01, 2.815, -14.367], [0.848, 3.276, -13.422], [-6.663, 6.891, -13.383], [-3.583, 7.754, -13.381], [-8.924, 8.965, -13.37], [-2.218, 2.343, -13.338], [-0.058, 0.16, -13.359], [-1.416, 5.469, -13.319], [-4.443, 4.549, -13.287], [-5.912, 9.896, -13.276], [-7.38, 8.304, -11.506], [-10.379, 8.025, -11.532], [2.093, 4.114, -11.516], [-2.457, 4.081, -11.505], [-1.994, 7.851, -11.468], [-5.13, 7.913, -11.457], [2.003, 2.049, -9.958], [-2.015, 2.091, -9.926], [-5.872, 5.888, -9.899], [-6.009, 10.093, -9.903], [-1.974, 5.948, -9.82], [-7.956, 6.02, -8.394], [0.0, 2.041, -8.372], [0.037, 5.979, -8.302], [-8.019, 10.027, -8.34], [-3.961, 5.966, -8.254], [-7.996, 8.014, -7.05], [-3.987, 3.972, -6.98], [-3.999, 8.027, -7.042], [-0.012, 0.022, -7.051], [0.022, 3.99, -7.011], [-10.006, 8.007, -5.734], [-2.006, 8.004, -5.708], [-6.001, 8.012, -5.726], [2.013, 4.004, -5.706], [-1.979, 3.995, -5.697], [-6.003, 10.005, -4.164], [-2.001, 6.003, -4.164], [-6.003, 6.003, -4.164], [2.001, 2.001, -4.164], [-2.001, 2.001, -4.164], [-8.004, 6.003, -2.616], [0.0, 6.003, -2.616], [-4.002, 6.003, -2.616], [-8.004, 10.005, -2.616], [0.0, 2.001, -2.616], [-8.004, 8.004, -1.308], [-4.002, 4.002, -1.308], [-4.002, 8.004, -1.308], [0.0, 0.0, -1.308], [0.0, 4.002, -1.308], [-10.005, 8.004, 0.0], [-2.001, 8.004, 0.0], [-6.003, 8.004, 0.0], [2.001, 4.002, 0.0], [-2.001, 4.002, 0.0], [-6.003, 10.005, 1.549], [-2.001, 6.003, 1.549], [-6.003, 6.003, 1.549], [2.001, 2.001, 1.549], [-2.001, 2.001, 1.549], [-8.004, 6.003, 3.098], [0.0, 6.003, 3.098], [-4.002, 6.003, 3.098], [-8.004, 10.005, 3.098], [0.0, 2.001, 3.098], [-8.004, 8.004, 4.406], [-4.002, 4.002, 4.406], [-4.002, 8.004, 4.406], [0.0, 0.0, 4.406], [0.0, 4.002, 4.406], [-9.997, 7.96, 5.712], [-2.009, 7.974, 5.74], [-5.987, 7.995, 5.713], [1.996, 3.998, 5.684], [-2.014, 4.046, 5.723], [-5.982, 5.994, 7.254], [-2.025, 2.011, 7.202], [1.976, 1.984, 7.207], [-5.969, 9.964, 7.302], [-1.996, 6.009, 7.369], [-8.034, 9.992, 8.731], [-0.034, 1.988, 8.734], [0.067, 5.946, 8.846], [-7.941, 6.036, 8.9], [-4.053, 5.981, 8.937], [3.931, 3.991, 9.995], [0.135, 3.913, 10.112], [-8.241, 8.114, 10.178], [-3.774, 3.879, 10.232], [-3.997, 8.058, 10.345], [-5.973, 6.119, 10.793], [2.098, 3.534, 11.415], [-6.214, 8.503, 11.43], [-10.244, 7.962, 11.413], [-1.851, 7.681, 11.457], [-1.768, 4.103, 11.476], [-4.009, 8.072, 13.195], [-9.392, 9.466, 13.19], [-0.442, 0.498, 13.227], [-6.196, 10.283, 13.232], [-1.74, 5.916, 13.281], [0.415, 3.723, 13.263], [-4.916, 5.014, 13.306], [-7.067, 7.176, 13.303], [-2.664, 2.776, 13.34], [0.893, 1.906, 14.289], [-7.986, 10.772, 14.294], [-3.519, 6.342, 14.352], [-8.882, 7.652, 14.338], [1.798, 4.991, 14.377], [-6.662, 5.411, 14.395], [-4.422, 3.236, 14.423], [-5.752, 8.524, 14.426], [-1.338, 4.097, 14.449], [-10.652, 8.118, 15.441], [-7.571, 9.006, 15.453], [-8.447, 5.87, 15.472], [2.245, 3.202, 15.457], [-0.858, 2.299, 15.479], [-5.294, 6.777, 15.507], [-2.213, 7.666, 15.511], [0.014, 5.429, 15.509], [-3.091, 4.574, 15.515], [-0.441, 0.504, 17.7], [-9.349, 9.402, 17.695], [-2.661, 2.734, 17.722], [0.449, 3.616, 17.712], [-4.9, 4.959, 17.732], [-1.78, 5.871, 17.733], [-7.143, 7.199, 17.709], [-4.003, 8.086, 17.723], [-6.245, 10.321, 17.698], [2.242, 3.205, 19.947], [-10.655, 8.098, 19.948], [0.018, 5.43, 19.951], [-0.87, 2.315, 19.949], [-2.207, 7.655, 19.955], [-3.095, 4.541, 19.953], [-8.433, 5.877, 19.949], [-5.32, 6.766, 19.949], [-7.544, 8.989, 19.946], [1.793, 4.978, 21.058], [0.904, 1.867, 21.058], [-4.433, 3.201, 21.063], [-1.32, 4.088, 21.06], [-6.659, 5.427, 21.061], [-3.546, 6.314, 21.062], [-8.881, 7.649, 21.058], [-5.77, 8.539, 21.057], [-7.991, 10.761, 21.058], [-0.436, 0.527, 22.168], [-9.329, 9.421, 22.168], [-2.658, 2.749, 22.17], [0.455, 3.639, 22.169], [-4.884, 4.975, 22.171], [-1.77, 5.863, 22.171], [-7.107, 7.2, 22.168], [-3.995, 8.088, 22.17], [-6.218, 10.311, 22.168], [2.255, 3.22, 24.409], [-10.641, 8.113, 24.409], [0.03, 5.442, 24.409], [-0.858, 2.331, 24.409], [-2.195, 7.666, 24.409], [-3.082, 4.553, 24.409], [-8.419, 5.89, 24.409], [-5.307, 6.779, 24.409], [-7.53, 9.002, 24.408], [-0.434, 0.527, 26.648], [-9.328, 9.42, 26.648], [-2.659, 2.75, 26.647], [0.453, 3.638, 26.648], [-4.883, 4.974, 26.647], [-1.771, 5.861, 26.647], [-7.106, 7.198, 26.647], [-3.994, 8.086, 26.647], [-6.216, 10.311, 26.647], [1.793, 4.978, 27.756], [0.903, 1.865, 27.76], [-4.435, 3.2, 27.756], [-1.322, 4.088, 27.758], [-6.658, 5.424, 27.757], [-3.547, 6.312, 27.758], [-8.879, 7.648, 27.758], [-5.768, 8.537, 27.756], [-7.99, 10.76, 27.758], [2.242, 3.206, 28.866], [-10.651, 8.097, 28.87], [0.016, 5.428, 28.863], [-0.872, 2.315, 28.87], [-2.208, 7.652, 28.865], [-3.098, 4.539, 28.868], [-8.432, 5.874, 28.866], [-5.322, 6.764, 28.867], [-7.541, 8.987, 28.866], [-0.442, 0.5, 31.103], [-9.315, 9.415, 31.111], [-2.691, 2.721, 31.093], [0.449, 3.635, 31.098], [-4.916, 4.961, 31.1], [-1.77, 5.86, 31.096], [-7.133, 7.19, 31.11], [-4.018, 8.082, 31.102], [-6.229, 10.295, 31.111]]}}, {"contact_face": "(0001)", "contact_strains_percent": [-2.0, -5.7], "area_angstrom2": 112.1, "formula": "C60Al45Ga28In28P64Ti123", "electron_barrier_eV": 0.57, "hole_barrier_eV": 1.16, "interface_energy_J_per_m2": -0.27, "rough_electron_barriers_at_the_semiconductors_upper_and_lower_faces_from_the_field_in_its_middle_eV": [0.64, 0.5], "k_mesh": [4, 2, 1], "largest_force_eV_per_angstrom": 0.059, "relaxation_settled": true, "thickest_mixed_layer_angstrom": 0.6, "contact_atoms": 228, "contact_atoms_over_3.6_angstrom_from_the_semiconductors": 171, "structure_from_the_learned_potential": {"lattice_angstrom": [[4.002, 8.004, 0.0], [-12.006, 4.002, 0.0], [2.27, -4.74, 50.011]], "species": ["Ti", "Ti", "Ti", "Ti", "Ti", "Ti", "Ti", "Ti", "Ti", "Ti", "Ti", "Ti", "Ti", "Ti", "Ti", "C", "C", "C", "C", "C", "C", "C", "C", "C", "C", "C", "C", "C", "C", "C", "Ti", "Ti", "Ti", "Ti", "Ti", "Ti", "Ti", "Ti", "Ti", "Ti", "Ti", "Ti", "Ti", "Ti", "Ti", "P", "P", "P", "P", "P", "P", "P", "P", "Ti", "In", "In", "In", "In", "In", "In", "In", "P", "P", "P", "P", "P", "P", "P", "Ga", "Ga", "Ga", "Ga", "Ga", "Ga", "Ga", "P", "P", "P", "P", "P", "P", "P", "In", "In", "In", "In", "In", "In", "In", "P", "P", "P", "P", "P", "P", "P", "Ga", "Ga", "Ga", "Ga", "Ga", "Ga", "Ga", "P", "P", "P", "P", "P", "P", "P", "In", "In", "In", "In", "In", "In", "In", "P", "P", "P", "P", "P", "P", "P", "Ga", "Ga", "Ga", "Ga", "Ga", "Ga", "Ga", "P", "P", "P", "P", "P", "P", "P", "In", "In", "In", "In", "In", "In", "In", "P", "P", "P", "P", "P", "P", "P", "Ga", "Ga", "Ga", "Ga", "Ga", "Ti", "Ti", "Ga", "Ga", "P", "P", "P", "P", "P", "P", "P", "Ti", "Ti", "Ti", "Ti", "Ti", "Ti", "Ti", "Ti", "Ti", "Ti", "Ti", "Ti", "Ti", "Ti", "Ti", "C", "C", "C", "C", "C", "C", "C", "C", "C", "C", "C", "C", "C", "C", "C", "Ti", "Ti", "Ti", "Ti", "Ti", "Ti", "Ti", "Ti", "Ti", "Ti", "Ti", "Ti", "Ti", "Ti", "Ti", "Al", "Al", "Al", "Al", "Al", "Al", "Al", "Al", "Al", "Al", "Al", "Al", "Al", "Al", "Al", "Ti", "Ti", "Ti", "Ti", "Ti", "Ti", "Ti", "Ti", "Ti", "Ti", "Ti", "Ti", "Ti", "Ti", "Ti", "C", "C", "C", "C", "C", "C", "C", "C", "C", "C", "C", "C", "C", "C", "C", "Ti", "Ti", "Ti", "Ti", "Ti", "Ti", "Ti", "Ti", "Ti", "Ti", "Ti", "Ti", "Ti", "Ti", "Ti", "Al", "Al", "Al", "Al", "Al", "Al", "Al", "Al", "Al", "Al", "Al", "Al", "Al", "Al", "Al", "Ti", "Ti", "Ti", "Ti", "Ti", "Ti", "Ti", "Ti", "Ti", "Ti", "Ti", "Ti", "Ti", "Ti", "Ti", "C", "C", "C", "C", "C", "C", "C", "C", "C", "C", "C", "C", "C", "C", "C", "Ti", "Ti", "Ti", "Ti", "Ti", "Ti", "Ti", "Ti", "Ti", "Ti", "Ti", "Ti", "Ti", "Ti", "Ti", "Al", "Al", "Al", "Al", "Al", "Al", "Al", "Al", "Al", "Al", "Al", "Al", "Al", "Al", "Al"], "cartesian_positions_angstrom": [[2.675, 5.682, -15.829], [-1.592, 2.76, -15.823], [-6.401, 9.937, -15.823], [-0.269, 5.458, -15.814], [0.012, 0.342, -15.81], [1.346, 3.0, -15.81], [1.06, 8.122, -15.8], [-7.736, 7.255, -15.792], [-3.451, 10.226, -15.781], [-9.071, 4.628, -15.789], [-4.772, 7.541, -15.769], [-3.194, 5.195, -15.76], [-4.518, 2.496, -15.756], [-6.122, 4.896, -15.744], [-1.844, 7.862, -15.744], [-0.164, 3.735, -14.663], [-5.005, 10.943, -14.654], [1.157, 6.417, -14.652], [-6.334, 8.226, -14.646], [-9.257, 7.976, -14.65], [-7.916, 10.627, -14.644], [-3.092, 3.475, -14.626], [-1.517, 1.074, -14.627], [-6.04, 3.204, -14.598], [-10.591, 5.314, -14.59], [-1.77, 6.193, -14.568], [-7.67, 5.593, -14.565], [-3.368, 8.544, -14.556], [-4.698, 5.864, -14.522], [-0.431, 8.84, -14.522], [-1.66, 4.466, -13.527], [-4.956, 9.254, -13.51], [2.588, 7.372, -13.513], [1.25, 4.716, -13.508], [-0.106, 2.039, -13.473], [-7.856, 8.914, -13.433], [-7.615, 3.887, -13.416], [-6.213, 6.58, -13.392], [-10.55, 3.598, -13.392], [-0.31, 7.171, -13.377], [-4.597, 4.137, -13.355], [-2.986, 1.809, -13.359], [-1.996, 9.571, -13.34], [-9.198, 6.272, -13.334], [-3.292, 6.906, -13.312], [-0.333, 0.485, -11.559], [-9.139, 4.442, -11.511], [-5.166, 7.861, -11.506], [-2.634, 3.868, -11.446], [-9.444, 8.273, -11.463], [-1.782, 7.847, -11.414], [1.346, 7.941, -11.417], [-6.092, 3.653, -11.404], [-4.218, 10.251, -10.979], [-7.069, 10.152, -10.838], [-6.011, 5.907, -9.98], [-2.17, 5.857, -9.878], [-2.016, 1.992, -9.868], [-9.873, 6.257, -9.881], [1.755, 6.009, -9.733], [-1.772, 9.771, -9.616], [-4.105, 9.991, -8.505], [-8.042, 10.078, -8.442], [0.058, 2.084, -8.401], [-4.103, 5.978, -8.303], [-7.926, 6.058, -8.326], [-0.206, 5.934, -8.249], [-3.861, 1.959, -8.132], [-7.996, 3.977, -7.107], [-7.96, 8.073, -7.067], [-4.022, 4.029, -6.944], [-4.045, 8.041, -7.083], [0.05, 0.039, -7.102], [-0.003, 3.971, -6.96], [-0.01, 7.937, -6.916], [-9.984, 4.003, -5.764], [-9.971, 8.013, -5.736], [-6.04, 3.993, -5.718], [-5.999, 8.029, -5.728], [2.055, 7.988, -5.732], [-2.005, 3.994, -5.685], [-2.052, 8.003, -5.718], [-6.003, 10.005, -4.164], [-10.005, 6.003, -4.164], [-6.003, 2.001, -4.164], [-6.003, 6.003, -4.164], [2.001, 6.003, -4.164], [-2.001, 2.001, -4.164], [-2.001, 6.003, -4.164], [-4.002, 10.005, -2.616], [-8.004, 6.003, -2.616], [-4.002, 2.001, -2.616], [-4.002, 6.003, -2.616], [-8.004, 10.005, -2.616], [0.0, 2.001, -2.616], [0.0, 6.003, -2.616], [-8.004, 4.002, -1.308], [-8.004, 8.004, -1.308], [-4.002, 4.002, -1.308], [-4.002, 8.004, -1.308], [0.0, 0.0, -1.308], [0.0, 4.002, -1.308], [0.0, 8.004, -1.308], [-10.005, 4.002, 0.0], [-10.005, 8.004, 0.0], [-6.003, 4.002, 0.0], [-6.003, 8.004, 0.0], [2.001, 8.004, 0.0], [-2.001, 4.002, 0.0], [-2.001, 8.004, 0.0], [-6.003, 10.005, 1.549], [-10.005, 6.003, 1.549], [-6.003, 2.001, 1.549], [-6.003, 6.003, 1.549], [2.001, 6.003, 1.549], [-2.001, 2.001, 1.549], [-2.001, 6.003, 1.549], [-4.002, 10.005, 3.098], [-8.004, 6.003, 3.098], [-4.002, 2.001, 3.098], [-4.002, 6.003, 3.098], [-8.004, 10.005, 3.098], [0.0, 2.001, 3.098], [0.0, 6.003, 3.098], [-8.004, 4.002, 4.406], [-8.004, 8.004, 4.406], [-4.002, 4.002, 4.406], [-4.002, 8.004, 4.406], [0.0, 0.0, 4.406], [0.0, 4.002, 4.406], [0.0, 8.004, 4.406], [-10.01, 3.958, 5.674], [-9.987, 8.117, 5.696], [-6.008, 3.827, 5.74], [-5.995, 7.934, 5.676], [2.0, 8.113, 5.735], [-2.019, 3.992, 5.732], [-2.007, 8.048, 5.782], [-9.994, 6.027, 7.067], [-5.952, 5.876, 7.153], [-6.004, 9.945, 7.176], [1.973, 6.144, 7.276], [-2.015, 6.006, 7.269], [-2.196, 2.057, 7.408], [-5.938, 1.943, 7.553], [0.039, 2.33, 8.527], [-8.014, 5.828, 8.586], [-7.958, 9.936, 8.77], [-4.015, 5.53, 8.788], [-4.165, 9.639, 8.828], [-0.011, 6.456, 8.843], [-3.997, 1.962, 9.309], [0.173, 4.407, 9.715], [-8.091, 7.855, 9.753], [-4.262, 7.52, 9.847], [-3.888, 3.982, 10.711], [-0.013, 7.968, 10.804], [0.351, 2.05, 10.853], [-7.441, 5.303, 10.882], [-7.477, 10.629, 10.941], [-4.565, 10.366, 11.017], [-9.969, 8.002, 11.257], [-9.781, 4.62, 11.304], [-6.188, 7.547, 11.305], [-6.352, 3.218, 11.329], [2.759, 8.381, 11.385], [-1.391, 3.765, 11.385], [-2.602, 7.807, 11.419], [0.307, 4.714, 13.193], [-5.883, 9.322, 13.202], [-4.228, 6.939, 13.2], [-2.912, 9.606, 13.218], [-3.97, 1.867, 13.242], [-7.435, 11.782, 13.244], [-10.043, 6.336, 13.254], [-8.777, 9.042, 13.262], [1.598, 7.465, 13.262], [-1.269, 7.187, 13.262], [-2.643, 4.513, 13.286], [-8.429, 3.973, 13.292], [-1.04, 2.105, 13.29], [-5.538, 4.276, 13.321], [-7.157, 6.63, 13.383], [-4.32, 8.612, 14.393], [-1.371, 8.885, 14.408], [3.154, 6.744, 14.427], [-5.91, 11.019, 14.429], [-2.713, 6.225, 14.44], [-2.468, 1.13, 14.452], [0.223, 6.438, 14.449], [1.822, 4.058, 14.462], [-7.259, 8.356, 14.472], [0.496, 1.412, 14.475], [-4.034, 3.524, 14.476], [-1.106, 3.805, 14.495], [-5.63, 5.959, 14.497], [-6.95, 3.268, 14.517], [-8.572, 5.648, 14.527], [-2.796, 7.915, 15.607], [1.747, 5.761, 15.621], [-4.399, 10.287, 15.624], [-7.325, 10.051, 15.627], [-1.19, 5.503, 15.628], [0.132, 8.156, 15.63], [-0.933, 0.418, 15.637], [-5.715, 7.658, 15.64], [-2.522, 2.815, 15.644], [0.42, 3.091, 15.645], [-4.109, 5.239, 15.649], [-5.442, 2.545, 15.65], [-10.0, 4.683, 15.658], [-8.667, 7.369, 15.661], [-7.044, 4.958, 15.697], [-7.13, 6.67, 17.958], [-5.802, 9.334, 17.946], [-8.738, 9.067, 17.946], [0.335, 4.795, 17.943], [-8.474, 3.978, 17.955], [-7.41, 11.723, 17.949], [1.662, 7.454, 17.941], [-1.271, 7.195, 17.939], [-4.192, 6.934, 17.941], [-10.071, 6.39, 17.956], [-0.998, 2.118, 17.95], [-3.93, 1.846, 17.95], [-2.87, 9.588, 17.943], [-2.595, 4.525, 17.949], [-5.52, 4.254, 17.958], [-8.656, 7.364, 20.257], [-7.322, 10.03, 20.259], [1.749, 5.761, 20.258], [-1.185, 5.495, 20.256], [-9.99, 4.693, 20.258], [-0.92, 0.424, 20.257], [0.149, 8.161, 20.257], [-2.785, 7.896, 20.258], [-5.719, 7.63, 20.258], [0.415, 3.094, 20.257], [-2.519, 2.826, 20.257], [-5.453, 2.558, 20.258], [-4.386, 10.296, 20.259], [-4.118, 5.229, 20.258], [-7.054, 4.961, 20.255], [-7.24, 8.337, 21.438], [-5.906, 11.005, 21.439], [3.165, 6.736, 21.438], [0.23, 6.469, 21.438], [-8.574, 5.669, 21.436], [0.496, 1.4, 21.437], [-2.438, 1.133, 21.438], [-1.37, 8.87, 21.439], [-4.305, 8.604, 21.44], [1.831, 4.069, 21.438], [-1.104, 3.802, 21.438], [-4.038, 3.535, 21.438], [-6.973, 3.268, 21.438], [-2.704, 6.203, 21.438], [-5.639, 5.936, 21.437], [-7.16, 6.647, 22.624], [-5.826, 9.315, 22.626], [-8.761, 9.048, 22.626], [0.31, 4.779, 22.626], [-8.494, 3.979, 22.625], [-7.427, 11.716, 22.626], [1.644, 7.447, 22.626], [-1.29, 7.18, 22.626], [-4.225, 6.914, 22.626], [-10.095, 6.38, 22.625], [-1.024, 2.111, 22.625], [-3.958, 1.844, 22.626], [-2.89, 9.582, 22.626], [-2.624, 4.513, 22.625], [-5.559, 4.246, 22.625], [-8.689, 7.357, 24.933], [-7.355, 10.026, 24.933], [1.716, 5.756, 24.933], [-1.218, 5.489, 24.933], [-10.023, 4.69, 24.933], [-0.952, 0.421, 24.933], [0.116, 8.157, 24.933], [-2.819, 7.89, 24.933], [-5.754, 7.623, 24.933], [0.382, 3.088, 24.933], [-2.552, 2.822, 24.933], [-5.486, 2.555, 24.933], [-4.42, 10.292, 24.933], [-4.153, 5.222, 24.933], [-7.088, 4.956, 24.933], [-7.167, 6.644, 27.24], [-5.833, 9.313, 27.24], [-8.768, 9.047, 27.24], [0.303, 4.778, 27.24], [-8.501, 3.977, 27.24], [-7.435, 11.715, 27.241], [1.637, 7.445, 27.241], [-1.297, 7.177, 27.24], [-4.232, 6.91, 27.24], [-10.103, 6.379, 27.24], [-1.031, 2.11, 27.241], [-3.965, 1.841, 27.24], [-2.898, 9.578, 27.239], [-2.631, 4.509, 27.241], [-5.566, 4.242, 27.24], [-7.248, 8.336, 28.422], [-5.914, 11.004, 28.423], [3.157, 6.736, 28.424], [0.223, 6.468, 28.424], [-8.582, 5.668, 28.423], [0.489, 1.4, 28.424], [-2.445, 1.132, 28.423], [-1.376, 8.867, 28.422], [-4.312, 8.601, 28.421], [1.823, 4.069, 28.423], [-1.111, 3.801, 28.424], [-4.044, 3.532, 28.423], [-6.98, 3.265, 28.421], [-2.711, 6.2, 28.424], [-5.646, 5.933, 28.422], [-8.663, 7.361, 29.609], [-7.329, 10.029, 29.61], [1.742, 5.761, 29.61], [-1.19, 5.492, 29.613], [-9.998, 4.694, 29.611], [-0.926, 0.425, 29.611], [0.144, 8.159, 29.611], [-2.791, 7.891, 29.608], [-5.727, 7.625, 29.607], [0.409, 3.093, 29.609], [-2.523, 2.822, 29.611], [-5.458, 2.553, 29.607], [-4.393, 10.293, 29.606], [-4.125, 5.222, 29.611], [-7.062, 4.957, 29.608], [-7.145, 6.656, 31.912], [-5.804, 9.315, 31.908], [-8.75, 9.06, 31.917], [0.339, 4.791, 31.932], [-8.48, 3.981, 31.909], [-7.415, 11.733, 31.917], [1.665, 7.46, 31.939], [-1.262, 7.19, 31.93], [-4.203, 6.916, 31.914], [-10.08, 6.403, 31.922], [-0.992, 2.127, 31.935], [-3.93, 1.841, 31.928], [-2.869, 9.579, 31.912], [-2.595, 4.509, 31.919], [-5.541, 4.234, 31.908]]}, "structure_relaxed_in_r2scan": {"lattice_angstrom": [[4.002, 8.004, 0.0], [-12.006, 4.002, 0.0], [2.251, -4.754, 49.969]], "species": ["Ti", "Ti", "Ti", "Ti", "Ti", "Ti", "Ti", "Ti", "Ti", "Ti", "Ti", "Ti", "Ti", "Ti", "Ti", "C", "C", "C", "C", "C", "C", "C", "C", "C", "C", "C", "C", "C", "C", "C", "Ti", "Ti", "Ti", "Ti", "Ti", "Ti", "Ti", "Ti", "Ti", "Ti", "Ti", "Ti", "Ti", "Ti", "Ti", "P", "P", "P", "P", "P", "P", "P", "P", "Ti", "In", "In", "In", "In", "In", "In", "In", "P", "P", "P", "P", "P", "P", "P", "Ga", "Ga", "Ga", "Ga", "Ga", "Ga", "Ga", "P", "P", "P", "P", "P", "P", "P", "In", "In", "In", "In", "In", "In", "In", "P", "P", "P", "P", "P", "P", "P", "Ga", "Ga", "Ga", "Ga", "Ga", "Ga", "Ga", "P", "P", "P", "P", "P", "P", "P", "In", "In", "In", "In", "In", "In", "In", "P", "P", "P", "P", "P", "P", "P", "Ga", "Ga", "Ga", "Ga", "Ga", "Ga", "Ga", "P", "P", "P", "P", "P", "P", "P", "In", "In", "In", "In", "In", "In", "In", "P", "P", "P", "P", "P", "P", "P", "Ga", "Ga", "Ga", "Ga", "Ga", "Ti", "Ti", "Ga", "Ga", "P", "P", "P", "P", "P", "P", "P", "Ti", "Ti", "Ti", "Ti", "Ti", "Ti", "Ti", "Ti", "Ti", "Ti", "Ti", "Ti", "Ti", "Ti", "Ti", "C", "C", "C", "C", "C", "C", "C", "C", "C", "C", "C", "C", "C", "C", "C", "Ti", "Ti", "Ti", "Ti", "Ti", "Ti", "Ti", "Ti", "Ti", "Ti", "Ti", "Ti", "Ti", "Ti", "Ti", "Al", "Al", "Al", "Al", "Al", "Al", "Al", "Al", "Al", "Al", "Al", "Al", "Al", "Al", "Al", "Ti", "Ti", "Ti", "Ti", "Ti", "Ti", "Ti", "Ti", "Ti", "Ti", "Ti", "Ti", "Ti", "Ti", "Ti", "C", "C", "C", "C", "C", "C", "C", "C", "C", "C", "C", "C", "C", "C", "C", "Ti", "Ti", "Ti", "Ti", "Ti", "Ti", "Ti", "Ti", "Ti", "Ti", "Ti", "Ti", "Ti", "Ti", "Ti", "Al", "Al", "Al", "Al", "Al", "Al", "Al", "Al", "Al", "Al", "Al", "Al", "Al", "Al", "Al", "Ti", "Ti", "Ti", "Ti", "Ti", "Ti", "Ti", "Ti", "Ti", "Ti", "Ti", "Ti", "Ti", "Ti", "Ti", "C", "C", "C", "C", "C", "C", "C", "C", "C", "C", "C", "C", "C", "C", "C", "Ti", "Ti", "Ti", "Ti", "Ti", "Ti", "Ti", "Ti", "Ti", "Ti", "Ti", "Ti", "Ti", "Ti", "Ti", "Al", "Al", "Al", "Al", "Al", "Al", "Al", "Al", "Al", "Al", "Al", "Al", "Al", "Al", "Al"], "cartesian_positions_angstrom": [[2.687, 5.703, -15.828], [-1.575, 2.783, -15.789], [-6.386, 9.956, -15.802], [-0.251, 5.465, -15.801], [0.029, 0.366, -15.793], [1.355, 3.032, -15.803], [1.08, 8.141, -15.775], [-7.711, 7.28, -15.774], [-3.428, 10.241, -15.746], [-9.054, 4.65, -15.762], [-4.754, 7.557, -15.737], [-3.185, 5.209, -15.719], [-4.496, 2.51, -15.721], [-6.1, 4.918, -15.709], [-1.824, 7.874, -15.714], [-0.149, 3.767, -14.635], [-4.983, 10.96, -14.628], [1.178, 6.42, -14.632], [-6.31, 8.252, -14.602], [-9.247, 8.011, -14.643], [-7.899, 10.652, -14.627], [-3.072, 3.502, -14.577], [-1.494, 1.092, -14.596], [-6.024, 3.222, -14.561], [-10.571, 5.346, -14.578], [-1.75, 6.191, -14.553], [-7.648, 5.621, -14.547], [-3.348, 8.561, -14.52], [-4.69, 5.886, -14.466], [-0.406, 8.848, -14.483], [-1.62, 4.496, -13.452], [-4.934, 9.274, -13.461], [2.608, 7.372, -13.484], [1.254, 4.728, -13.464], [-0.072, 2.075, -13.456], [-7.844, 8.953, -13.445], [-7.596, 3.912, -13.39], [-6.204, 6.616, -13.34], [-10.522, 3.628, -13.386], [-0.284, 7.15, -13.364], [-4.591, 4.159, -13.318], [-2.948, 1.829, -13.332], [-1.966, 9.574, -13.305], [-9.178, 6.318, -13.349], [-3.248, 6.91, -13.288], [-0.36, 0.507, -11.56], [-9.114, 4.55, -11.544], [-4.948, 7.861, -11.483], [-2.744, 3.861, -11.451], [-9.304, 8.279, -11.467], [-1.681, 7.743, -11.425], [1.274, 7.931, -11.42], [-6.12, 3.576, -11.404], [-4.26, 10.391, -10.914], [-7.081, 10.137, -10.872], [-6.057, 5.945, -10.084], [-2.174, 5.803, -9.873], [-2.049, 1.991, -9.879], [-9.923, 6.278, -9.884], [1.718, 5.974, -9.776], [-1.807, 9.66, -9.674], [-4.129, 9.973, -8.48], [-8.076, 10.069, -8.47], [0.019, 2.083, -8.39], [-4.15, 5.956, -8.335], [-7.944, 6.053, -8.339], [-0.213, 5.923, -8.24], [-3.913, 1.945, -8.154], [-7.996, 3.973, -7.112], [-7.978, 8.062, -7.082], [-4.043, 4.022, -6.968], [-4.059, 8.01, -7.092], [0.035, 0.02, -7.113], [-0.014, 3.96, -6.947], [-0.018, 7.934, -6.921], [-9.993, 4.003, -5.762], [-9.979, 8.011, -5.727], [-6.045, 3.994, -5.71], [-6.014, 8.024, -5.725], [2.045, 7.99, -5.729], [-2.026, 3.994, -5.686], [-2.062, 7.998, -5.716], [-6.003, 10.005, -4.164], [-10.005, 6.003, -4.164], [-6.003, 2.001, -4.164], [-6.003, 6.003, -4.164], [2.001, 6.003, -4.164], [-2.001, 2.001, -4.164], [-2.001, 6.003, -4.164], [-4.002, 10.005, -2.616], [-8.004, 6.003, -2.616], [-4.002, 2.001, -2.616], [-4.002, 6.003, -2.616], [-8.004, 10.005, -2.616], [0.0, 2.001, -2.616], [0.0, 6.003, -2.616], [-8.004, 4.002, -1.308], [-8.004, 8.004, -1.308], [-4.002, 4.002, -1.308], [-4.002, 8.004, -1.308], [0.0, 0.0, -1.308], [0.0, 4.002, -1.308], [0.0, 8.004, -1.308], [-10.005, 4.002, 0.0], [-10.005, 8.004, 0.0], [-6.003, 4.002, 0.0], [-6.003, 8.004, 0.0], [2.001, 8.004, 0.0], [-2.001, 4.002, 0.0], [-2.001, 8.004, 0.0], [-6.003, 10.005, 1.549], [-10.005, 6.003, 1.549], [-6.003, 2.001, 1.549], [-6.003, 6.003, 1.549], [2.001, 6.003, 1.549], [-2.001, 2.001, 1.549], [-2.001, 6.003, 1.549], [-4.002, 10.005, 3.098], [-8.004, 6.003, 3.098], [-4.002, 2.001, 3.098], [-4.002, 6.003, 3.098], [-8.004, 10.005, 3.098], [0.0, 2.001, 3.098], [0.0, 6.003, 3.098], [-8.004, 4.002, 4.406], [-8.004, 8.004, 4.406], [-4.002, 4.002, 4.406], [-4.002, 8.004, 4.406], [0.0, 0.0, 4.406], [0.0, 4.002, 4.406], [0.0, 8.004, 4.406], [-10.01, 3.955, 5.664], [-9.991, 8.119, 5.686], [-6.009, 3.847, 5.735], [-5.999, 7.946, 5.678], [1.998, 8.112, 5.731], [-2.019, 3.986, 5.725], [-2.007, 8.058, 5.776], [-9.994, 6.028, 7.055], [-5.961, 5.892, 7.171], [-6.014, 9.952, 7.194], [1.957, 6.139, 7.275], [-2.023, 6.005, 7.258], [-2.205, 2.056, 7.418], [-5.937, 1.96, 7.56], [0.038, 2.301, 8.511], [-8.038, 5.801, 8.59], [-7.981, 9.924, 8.769], [-4.016, 5.518, 8.769], [-4.161, 9.649, 8.82], [-0.028, 6.433, 8.827], [-3.999, 1.975, 9.313], [0.176, 4.381, 9.701], [-8.109, 7.836, 9.751], [-4.252, 7.522, 9.811], [-3.87, 4.02, 10.761], [-0.059, 7.956, 10.79], [0.368, 2.043, 10.85], [-7.421, 5.293, 10.888], [-7.583, 10.609, 10.971], [-4.576, 10.344, 11.032], [-9.953, 8.022, 11.309], [-9.753, 4.663, 11.348], [-6.18, 7.562, 11.294], [-6.377, 3.214, 11.365], [2.734, 8.437, 11.413], [-1.367, 3.799, 11.424], [-2.607, 7.769, 11.41], [0.31, 4.722, 13.251], [-5.867, 9.323, 13.202], [-4.217, 6.933, 13.22], [-2.884, 9.601, 13.237], [-3.947, 1.871, 13.268], [-7.423, 11.788, 13.258], [-10.037, 6.344, 13.272], [-8.77, 9.048, 13.265], [1.598, 7.463, 13.26], [-1.27, 7.184, 13.266], [-2.648, 4.506, 13.298], [-8.409, 3.99, 13.297], [-1.049, 2.117, 13.314], [-5.511, 4.278, 13.32], [-7.144, 6.645, 13.361], [-4.316, 8.612, 14.395], [-1.357, 8.879, 14.419], [3.153, 6.747, 14.43], [-5.902, 11.02, 14.429], [-2.709, 6.221, 14.444], [-2.467, 1.129, 14.471], [0.225, 6.437, 14.445], [1.835, 4.07, 14.478], [-7.246, 8.355, 14.46], [0.498, 1.413, 14.491], [-4.03, 3.524, 14.504], [-1.111, 3.813, 14.525], [-5.618, 5.964, 14.485], [-6.939, 3.268, 14.527], [-8.559, 5.658, 14.534], [-2.79, 7.915, 15.616], [1.748, 5.77, 15.637], [-4.389, 10.291, 15.631], [-7.321, 10.052, 15.624], [-1.194, 5.509, 15.644], [0.139, 8.152, 15.649], [-0.936, 0.413, 15.647], [-5.711, 7.656, 15.643], [-2.519, 2.816, 15.679], [0.428, 3.094, 15.651], [-4.106, 5.242, 15.664], [-5.438, 2.536, 15.67], [-9.986, 4.678, 15.66], [-8.654, 7.374, 15.671], [-7.028, 4.964, 15.691], [-7.097, 6.674, 17.96], [-5.782, 9.342, 17.945], [-8.708, 9.076, 17.948], [0.366, 4.8, 17.949], [-8.444, 3.983, 17.96], [-7.383, 11.72, 17.951], [1.688, 7.456, 17.952], [-1.249, 7.201, 17.948], [-4.169, 6.941, 17.946], [-10.035, 6.391, 17.958], [-0.965, 2.118, 17.956], [-3.908, 1.84, 17.966], [-2.853, 9.587, 17.95], [-2.566, 4.529, 17.961], [-5.496, 4.253, 17.964], [-8.657, 7.364, 20.259], [-7.324, 10.031, 20.261], [1.748, 5.762, 20.26], [-1.186, 5.496, 20.262], [-9.992, 4.696, 20.259], [-0.922, 0.426, 20.261], [0.146, 8.161, 20.262], [-2.787, 7.897, 20.263], [-5.722, 7.634, 20.259], [0.414, 3.094, 20.262], [-2.523, 2.826, 20.261], [-5.456, 2.56, 20.261], [-4.389, 10.298, 20.262], [-4.121, 5.23, 20.261], [-7.056, 4.964, 20.261], [-7.242, 8.34, 21.442], [-5.908, 11.008, 21.442], [3.164, 6.739, 21.443], [0.229, 6.471, 21.444], [-8.576, 5.673, 21.442], [0.495, 1.403, 21.441], [-2.44, 1.136, 21.443], [-1.372, 8.873, 21.444], [-4.307, 8.607, 21.444], [1.83, 4.071, 21.441], [-1.106, 3.804, 21.442], [-4.04, 3.538, 21.443], [-6.975, 3.272, 21.442], [-2.706, 6.205, 21.443], [-5.641, 5.94, 21.442], [-7.16, 6.649, 22.621], [-5.827, 9.317, 22.623], [-8.761, 9.049, 22.622], [0.311, 4.78, 22.622], [-8.494, 3.981, 22.621], [-7.427, 11.718, 22.621], [1.644, 7.449, 22.622], [-1.29, 7.182, 22.622], [-4.225, 6.915, 22.621], [-10.095, 6.382, 22.62], [-1.024, 2.112, 22.621], [-3.958, 1.846, 22.623], [-2.891, 9.584, 22.622], [-2.625, 4.514, 22.622], [-5.56, 4.248, 22.621], [-8.709, 7.354, 24.929], [-7.374, 10.023, 24.93], [1.698, 5.753, 24.93], [-1.237, 5.485, 24.93], [-10.042, 4.686, 24.929], [-0.971, 0.417, 24.93], [0.097, 8.154, 24.931], [-2.838, 7.887, 24.93], [-5.773, 7.621, 24.929], [0.363, 3.085, 24.93], [-2.571, 2.818, 24.93], [-5.506, 2.552, 24.93], [-4.439, 10.289, 24.929], [-4.171, 5.219, 24.93], [-7.107, 4.953, 24.929], [-7.164, 6.648, 27.236], [-5.83, 9.316, 27.235], [-8.765, 9.05, 27.237], [0.307, 4.781, 27.239], [-8.497, 3.98, 27.236], [-7.432, 11.718, 27.238], [1.641, 7.449, 27.24], [-1.292, 7.18, 27.239], [-4.226, 6.913, 27.237], [-10.099, 6.382, 27.238], [-1.027, 2.113, 27.24], [-3.96, 1.844, 27.239], [-2.893, 9.582, 27.237], [-2.627, 4.512, 27.239], [-5.561, 4.245, 27.236], [-7.246, 8.34, 28.414], [-5.912, 11.008, 28.415], [3.159, 6.739, 28.419], [0.226, 6.471, 28.421], [-8.58, 5.672, 28.415], [0.491, 1.404, 28.419], [-2.443, 1.135, 28.419], [-1.374, 8.871, 28.417], [-4.31, 8.605, 28.414], [1.825, 4.072, 28.418], [-1.109, 3.804, 28.419], [-4.042, 3.535, 28.418], [-6.978, 3.269, 28.414], [-2.708, 6.203, 28.417], [-5.644, 5.936, 28.414], [-8.662, 7.364, 29.597], [-7.328, 10.03, 29.597], [1.744, 5.763, 29.602], [-1.19, 5.494, 29.602], [-9.997, 4.696, 29.598], [-0.926, 0.427, 29.602], [0.144, 8.162, 29.601], [-2.791, 7.894, 29.595], [-5.727, 7.627, 29.593], [0.41, 3.096, 29.601], [-2.524, 2.825, 29.602], [-5.458, 2.557, 29.595], [-4.394, 10.296, 29.593], [-4.125, 5.226, 29.598], [-7.061, 4.96, 29.594], [-7.123, 6.661, 31.892], [-5.786, 9.32, 31.889], [-8.725, 9.068, 31.902], [0.366, 4.795, 31.921], [-8.463, 3.983, 31.882], [-7.396, 11.732, 31.9], [1.692, 7.463, 31.929], [-1.233, 7.196, 31.919], [-4.175, 6.919, 31.897], [-10.05, 6.402, 31.902], [-0.96, 2.132, 31.924], [-3.896, 1.848, 31.916], [-2.845, 9.591, 31.893], [-2.566, 4.512, 31.91], [-5.518, 4.244, 31.884]]}}], "notes_on_the_results": {"notes": ["in cells 1, 2 and 3 the two interfaces together are rich in the semiconductor's anions, as the search could choose among a face's endings and add atoms; a real contact with fewer to draw on could have another barrier", "a negative interface energy may mean that the two crystals gain by reacting, or may come from where a free chemical potential was put in its range. The barrier is that of the arrangements found, and another search could give a different one", "the search could add or remove atoms at the chemical potentials given, as if from a reservoir, and the interface energy includes what that gained; had the two crystals been their only source, with pure elements left over or the alloy's proportions shifted, the same cells would give 1.13 J/m², or less if those elements reacted in turn", "along (001) this ordered alloy is a stack of pure planes, and the search tried only three of each face's four endings, so which parent compound's layer meets the contact, and a surplus of up to a plane, may come from that limit or from only a slight preference"]}, "run_times": ["structure search with the learned potential PET-MAD, 3 runs (222 to 348 atoms): 652 to 1,026 s each on 16 vCPUs (Intel Xeon).", "r²SCAN relaxation in our DFT code, 2 runs (222 to 237 atoms): 338 to 935 s each on 16 vCPUs (AMD EPYC, Intel Xeon).", "r²SCAN single point in our DFT code (237 atoms): 950 s on 60 vCPUs (AMD EPYC).", "r²SCAN single point in our DFT code, 2 runs (222 to 348 atoms): 235 to 346 s each on 60 vCPUs (AMD EPYC).", "r²SCAN relaxation in our DFT code (348 atoms): 760 s on 60 vCPUs (AMD EPYC)."]}